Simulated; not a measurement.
{"film": "amorphous Ga–Zn oxide (Ga:Zn = 1:5)", "defect": "one added H", "series": "Added H atoms in amorphous Ga–Zn oxide (Ga:Zn = 1:5), from site to site", "method": "Plane-wave PAW DFT in our DFT code, at the one k-point (¼, ¼, ¼) and at the film's own fixed lattice. r²SCAN found the structures, with the middle of a smooth cutoff at 330 eV in the searches and then at 540 eV. HSE06, DD-PBE0 and HISS are single points at those structures, at 510 eV. DD-PBE0 has 1/ε∞ = 0.288 of exact exchange, by the film's calculated ε∞, and HISS is a double range-separated hybrid. An even number of electrons was relaxed without spin, and then tested for a lower magnetic state in r²SCAN, but in the hybrids only at saddles with a narrow gap. \"HSE06, relaxed\" is no single point, but has each structure converged again in HSE06. At each charge DFT relaxed starting structures about the site, and for a full shell that stayed there a learned potential proposed more. The lowest form at the site was taken, which needn't be the lowest in the cell. Where hops were searched, it then settled, step by step, into any lower minimum that it reaches with its electrons kept, either over less than 0.2 eV or, if that minimum is no hop away, by a way no higher than its lowest hop. Values are for the settled form unless they say otherwise. H was searched throughout one sphere, of radius 3.5 Å about an O, so its forms lie at different places. At +1 it's a hydroxyl. At −1 it was searched as H⁻ on metal, and separately as a hydroxyl beside two electrons that metals trap within 4.2 Å of the H, and a level takes the lower of those in each method unless it says otherwise. That second search mostly began by drawing two metals together as the O between them made way. It had no learned potential, hops or settling, so how fast its form arises is unknown, and charge 0 wasn't started from it. A hop moves an O or H by over 1.5 Å to another site, or changes what an H is bonded to. It keeps any trapped electrons at every minimum and saddle on its way, and in r²SCAN has a barrier back of at least 0.15 eV. Its barrier is r²SCAN's highest saddle over the start, with no zero-point energy or correction for images. Where it has several, those within 0.1 eV of that one were tested too, and some lower ones, as where its prefactor is large. Its rate adds the waiting time over any of them that lengthens the wait by a quarter or more in some method. An untested one may still be the slowest. A rate is along that one way, and counts no time in any minimum but the start. A hop's end may fall further. A single hop may be undone, so these aren't the activation energies of diffusion. Climbing-image nudged elastic bands (NEBs) ran towards the likeliest neighbouring minima. A saddle was sought at each hump, and any that converged was relaxed down both sides, until saddles, or NEBs with no hump, joined the two ends, or a few rounds had run. The lowest hops found are given, with each sort of end in turn. Rates are from harmonic transition-state theory with quantum modes and no thermal expansion, times Skodje and Truhlar's tunnelling factor for a parabolic barrier. A prefactor is one saddle's rate divided by exp(−barrier/kT), so it includes the zero-point energy, which the barrier leaves out. Every method's rate has r²SCAN's prefactor, in which any other mode within 15 cm⁻¹ of zero counts as 15. The modes are the whole cell's, at the lower cutoff. Structures and charges are r²SCAN's. In, Ga and Zn count as bonded to O within 2.65, 2.35 and 2.5 Å, and to H within 2.45, 2.2 and 2.25. A bond to O is broken or made if it passes that by 0.15 Å on both sides. Coordinates are in Å from the O, the vacant site, the H or the middle of two H.", "film's_making": "The film is modelled by 7 cubic, periodic and stoichiometric cells of 150 atoms, with no surface and no hydrogen of their own. A learned potential cooled each from a melt, at 30 K/ps from 1,900 to 700 K, at no pressure. Most compositions were cooled more slowly, but those like this one then tend to crystallise. 1 more of this film's cells was dropped for beginning to crystallise. r²SCAN relaxed the cells to zero pressure, though a cube keeps a shear stress of about 1 GPa, and aged them: it put a vacancy (neutral, and +2) or a proton at each O, or a hydride beside each metal atom, relaxed, undid that and relaxed again, and kept any form that was over 0.04 eV lower with no O–O or metal–metal bond. A wider search can still find lower ones. A sputtered or ALD film isn't made so, and its structure may differ.", "known_errors": "At 34 sites r²SCAN's search was repeated with twice the effort and another seed. Of their 50 lowest barriers, 37 stayed within 0.05 eV. The rest moved by a median of 24%, and three several-fold, mostly as the defect began in another form. At the full cutoff and with opposite finite differences, 12 hops' r²SCAN prefactors moved by 0.08 of a decade (root mean square; 20%), but the harmonic approximation itself wasn't tested. Converged again in cells eight times as large, in r²SCAN at the lower cutoff, 61 barriers moved by 0.10 eV (root mean square; 12% of their mean), and most where the defect rearranges the film widely. Nine more had saddles whose filled level lay over r²SCAN's conduction edge or within 0.3 eV of it, and at least four of those ionised. Even with their electrons kept at the defect, the nine fell by 25% on average (17% in HSE06 at those structures), and two by over 75%. At the same structures, 31 r²SCAN barriers differed in VASP by 0.05 eV (root mean square; 6%). Against the RPA at the same structures, 36 barriers of defects with H were on average 12% lower in r²SCAN, and 7 to 8% in HSE06 and DD-PBE0, while HISS's scattered by 12%. For 24 of bare vacancies, the root mean square difference was 5% in HSE06 and DD-PBE0, 10% in r²SCAN and 14% in HISS. ", "lab_check": "We found no measurement of single hops in a film, or of H⁻'s, so only H⁺'s long-range diffusion was tested. For H⁺ in crystalline In₂O₃, HSE06's diffusivity at 450 °C was 6 times the measured one, within our bar of 30 times, but its activation energy was 44% (0.21 eV) too high, which misses our bar of 25%. In amorphous InGaZnO₄, HSE06's diffusivity (a geometric mean of eight cells) was off from four measured ones by a factor of 12 (from the logarithms' root mean square), within the bar of 30, being about 12 times too low at 100 °C and 19 times too high at 400. Its activation energy was 54% (0.44 eV) over the slope through those four, which misses the bar of 25%, and the other methods' were 46 to 68% over. The search was widened after the first comparison, in which HSE06 had a factor of 14 and 61%. The four are from one study, by way of a later paper's figure, of films rich in H whose ratio we took to be 1:1:1, and don't lie on one line: deuterium's slope up to 200 °C is 0.89 eV, and H's from 300 °C is 1.29. In crystalline ZnO, where we set no bar as measured slopes disagree, HSE06's diffusivity at 300 °C was about 85 times two measured ones, which traps may lower. Models of films' anneals and transistors' drift that were built on like calculations have missed their tests against measurements.", "cell": {"atoms": "Ga12 Zn60 O78", "side_Å": 12.43, "film's_density_g/cm³": 5.27}, "site": "cell 1, site 76, an O that was chosen at random, apart from its cell's others", "charges": [{"charge": "+1", "start": {"hydrogen_is": "a hydroxyl", "hydrogen": [{"nearest_O_Å": 1.003, "next_O_Å": 1.71, "between_those_O_Å": 2.71, "nearest_O's_metals": "Zn at 1.94 Å (4 O), Zn at 2.05 Å (4 O), Zn at 2.07 Å (4 O)", "Bader_charge_e": 0.63}]}, "search": "36 relaxations at neighbouring places, 65 NEBs and 66 saddles", "hops": [{"hop": "the proton moves to another O", "saddles_on_the_way": 1, "at_the_highest": "H turns on its O", "H_moves_Å": [3.39], "film's_change": {"furthest_move": "O by 0.90 Å", "move_over_0.5_Å": "1 O and 3 Zn", "bonds_broken": "4 Zn–O", "bonds_made": "3 Zn–O"}, "saddle": {"its_unstable_mode_moves_most": "H", "hydrogen": [{"nearest_O_Å": 0.96, "next_O_Å": 2.09, "between_those_O_Å": 2.97, "nearest_O's_metals": "Zn at 1.86 Å (4 O), Zn at 1.94 Å (4 O)", "Bader_charge_e": 0.57}], "atoms_within_3.5_Å_of_the_moving_H_xyz": "H 0.00 0.00 0.00; O 0.22 0.94 0.03; O -0.64 -1.71 -1.01; Zn -1.27 -1.56 0.96; Zn 1.31 1.42 -1.39; Zn 0.65 1.90 1.66; Zn 1.26 -2.26 -0.93; Zn -0.96 -0.44 -2.67; O -2.37 -0.11 1.61; O 0.36 -1.96 2.15; O 2.49 -1.53 0.31; O 0.72 0.62 -3.11; O -2.67 1.72 -0.95; O 0.14 0.95 3.27", "imaginary_wavenumber_cm⁻¹": 315}, "end": {"hydrogen_is": "a hydroxyl", "hydrogen": [{"nearest_O_Å": 1.041, "next_O_Å": 1.54, "between_those_O_Å": 2.55, "nearest_O's_metals": "Ga at 1.89 Å (4 O), Zn at 2.03 Å (4 O), Zn at 2.05 Å (4 O)", "Bader_charge_e": 0.63}]}, "end_over_the_start_eV": {"r²SCAN": 0.64, "HSE06": 0.7, "DD-PBE0": 0.74, "HISS": 0.8, "HSE06, relaxed": 0.7}, "barrier_eV": {"r²SCAN": 0.99, "HSE06": 1.01, "DD-PBE0": 1.01, "HISS": 1.03, "HSE06, relaxed": 1.01}, "barrier's_range_across_methods": {"eV": 0.04, "percent_of_their_mean": 4}, "zero-point_change_eV": -0.03, "rates": {"100 °C": {"prefactor_THz": 59.0, "log10_of_the_rate_per_second": {"r²SCAN": 0.4, "HSE06": 0.1, "DD-PBE0": 0.1, "HISS": -0.2, "HSE06, relaxed": 0.1}, "range_in_decades": 0.6, "H's_rate_over_D's": 1.3}, "250 °C": {"prefactor_THz": 62.0, "log10_of_the_rate_per_second": {"r²SCAN": 4.3, "HSE06": 4.0, "DD-PBE0": 4.0, "HISS": 3.9, "HSE06, relaxed": 4.1}, "range_in_decades": 0.4, "H's_rate_over_D's": 1.2}, "400 °C": {"prefactor_THz": 66.0, "log10_of_the_rate_per_second": {"r²SCAN": 6.4, "HSE06": 6.2, "DD-PBE0": 6.2, "HISS": 6.1, "HSE06, relaxed": 6.3}, "range_in_decades": 0.3, "H's_rate_over_D's": 1.2}}}, {"hop": "the proton moves to another O", "saddles_on_the_way": 4, "at_the_highest": "a rearrangement on the way", "H_moves_Å": [4.14], "film's_change": {"furthest_move": "Zn by 1.30 Å", "move_over_0.5_Å": "4 Zn and 2 O", "bonds_broken": "4 Zn–O", "bonds_made": "4 Zn–O"}, "saddle": {"its_unstable_mode_moves_most": "H", "hydrogen": [{"nearest_O_Å": 0.964, "next_O_Å": 2.47, "between_those_O_Å": 2.82, "nearest_O's_metals": "Zn at 1.92 Å (5 O), Zn at 1.94 Å (4 O)", "Bader_charge_e": 0.52}], "atoms_within_3.5_Å_of_the_moving_H_xyz": "H 0.00 0.00 0.00; O 0.37 -0.86 0.25; Zn 1.59 -0.35 1.64; Zn -0.21 0.62 -2.24; Zn -1.03 -2.02 0.90; O -0.11 1.11 2.21; Zn -1.84 1.18 1.37; O 0.96 1.90 -1.54; O -2.43 -0.63 1.28; O -0.09 -1.35 -2.63; O 3.27 0.20 0.31; Zn 0.46 2.89 1.85; Zn 2.86 1.66 -1.04", "imaginary_wavenumber_cm⁻¹": 61}, "end": {"hydrogen_is": "a hydroxyl", "hydrogen": [{"nearest_O_Å": 0.987, "next_O_Å": 1.83, "between_those_O_Å": 2.81, "nearest_O's_metals": "Zn at 1.99 Å (4 O), Zn at 2.00 Å (5 O), Zn at 2.20 Å (4 O)", "Bader_charge_e": 0.61}]}, "end_over_the_start_eV": {"r²SCAN": 0.29, "HSE06": 0.34, "DD-PBE0": 0.36, "HISS": 0.4, "HSE06, relaxed": 0.34}, "barrier_eV": {"r²SCAN": 0.99, "HSE06": 1.04, "DD-PBE0": 1.04, "HISS": 1.05, "HSE06, relaxed": 1.04}, "barrier's_range_across_methods": {"eV": 0.06, "percent_of_their_mean": 5}, "zero-point_change_eV": -0.02, "rates": {"100 °C": {"prefactor_THz": 16.0, "log10_of_the_rate_per_second": {"r²SCAN": -0.2, "HSE06": -0.9, "DD-PBE0": -0.8, "HISS": -1.0, "HSE06, relaxed": -0.8}, "range_in_decades": 0.8, "H's_rate_over_D's": 1.0}, "250 °C": {"prefactor_THz": 17.0, "log10_of_the_rate_per_second": {"r²SCAN": 3.7, "HSE06": 3.2, "DD-PBE0": 3.2, "HISS": 3.1, "HSE06, relaxed": 3.2}, "range_in_decades": 0.5, "H's_rate_over_D's": 0.9}, "400 °C": {"prefactor_THz": 18.0, "log10_of_the_rate_per_second": {"r²SCAN": 5.8, "HSE06": 5.5, "DD-PBE0": 5.5, "HISS": 5.4, "HSE06, relaxed": 5.5}, "range_in_decades": 0.4, "H's_rate_over_D's": 0.9}}}, {"hop": "the proton moves to another O", "saddles_on_the_way": 2, "at_the_highest": "a rearrangement on the way", "H_moves_Å": [3.07], "film's_change": {"furthest_move": "Zn by 0.97 Å", "move_over_0.5_Å": "2 Zn and 2 O", "bonds_broken": "3 Zn–O", "bonds_made": "4 Zn–O"}, "saddle": {"its_unstable_mode_moves_most": "Zn", "hydrogen": [{"nearest_O_Å": 0.976, "next_O_Å": 1.83, "between_those_O_Å": 2.61, "nearest_O's_metals": "Zn at 1.96 Å (4 O), Zn at 2.01 Å (4 O), Zn at 2.19 Å (4 O)", "Bader_charge_e": 0.57}], "atoms_within_3.5_Å_of_the_moving_H_xyz": "H 0.00 0.00 0.00; O 0.47 -0.75 -0.40; O 0.39 1.77 0.25; Zn 0.97 1.10 -1.44; Zn -0.23 -1.80 1.17; O -0.31 -0.17 2.35; Ga 0.88 1.15 1.88; Zn -0.57 -1.34 -1.95; O -1.41 0.50 -2.06; Zn -2.59 0.65 -0.50; O -2.04 -2.29 1.33; Zn -2.19 0.51 2.48; O 2.42 0.22 2.31", "imaginary_wavenumber_cm⁻¹": 66}, "end": {"hydrogen_is": "a hydroxyl", "hydrogen": [{"nearest_O_Å": 0.98, "next_O_Å": 1.87, "between_those_O_Å": 2.53, "nearest_O's_metals": "Zn at 1.98 Å (4 O), Zn at 2.02 Å (3 O), Zn at 2.04 Å (4 O)", "Bader_charge_e": 0.59}]}, "end_over_the_start_eV": {"r²SCAN": 0.95, "HSE06": 0.92, "DD-PBE0": 0.9, "HISS": 0.91, "HSE06, relaxed": 0.91}, "barrier_eV": {"r²SCAN": 1.12, "HSE06": 1.11, "DD-PBE0": 1.1, "HISS": 1.12, "HSE06, relaxed": 1.11}, "barrier's_range_across_methods": {"eV": 0.02, "percent_of_their_mean": 2}, "zero-point_change_eV": 0.0, "rates": {"100 °C": {"prefactor_THz": 23.0, "log10_of_the_rate_per_second": {"r²SCAN": -1.8, "HSE06": -1.6, "DD-PBE0": -1.4, "HISS": -1.7, "HSE06, relaxed": -1.6}, "range_in_decades": 0.3, "H's_rate_over_D's": 0.9}, "250 °C": {"prefactor_THz": 29.0, "log10_of_the_rate_per_second": {"r²SCAN": 2.7, "HSE06": 2.8, "DD-PBE0": 2.9, "HISS": 2.7, "HSE06, relaxed": 2.8}, "range_in_decades": 0.2, "H's_rate_over_D's": 0.9}, "400 °C": {"prefactor_THz": 32.0, "log10_of_the_rate_per_second": {"r²SCAN": 5.1, "HSE06": 5.2, "DD-PBE0": 5.3, "HISS": 5.1, "HSE06, relaxed": 5.2}, "range_in_decades": 0.2, "H's_rate_over_D's": 0.9}}}], "notes": ["It also shifts to and from a neighbouring place, over less than 0.2 eV and with too low a barrier back to count as a hop."]}, {"charge": "−1", "start": {"hydrogen_is": "H on metal", "hydrogen": [{"nearest_O_Å": 2.527, "its_metals": "Zn at 1.62 Å (3 O), Zn at 1.73 Å (3 O)", "Bader_charge_e": -0.39}]}, "search": "22 relaxations at neighbouring places, 20 NEBs and 28 saddles", "ionising": "It can give electrons to the conduction band, as it becomes a hydroxyl. In r²SCAN the lowest such way found has its top 1.28 eV over the start. That is only an upper bound, and has no rate, since the band lies well over its true edge at this k-point.", "hops": [{"hop": "H moves among the metals", "saddles_on_the_way": 2, "H_moves_Å": [2.99], "film's_change": {"furthest_move": "Zn by 0.98 Å", "move_over_0.5_Å": "4 Zn and 2 O", "bonds_broken": "3 Zn–O", "bonds_made": "5 Zn–O"}, "saddle": {"its_unstable_mode_moves_most": "H", "hydrogen": [{"nearest_O_Å": 2.46, "its_metals": "Zn at 1.66 Å (3 O)", "Bader_charge_e": -0.43}], "atoms_within_3.5_Å_of_the_moving_H_xyz": "H 0.00 0.00 0.00; Zn 0.69 -0.13 1.50; Zn 1.33 2.03 -0.19; O -2.15 -0.52 1.09; Zn -0.91 -2.15 0.99; O 2.40 0.54 0.65; Zn -1.80 1.58 0.95; O -0.14 2.62 0.98; O 1.78 -1.47 -1.82; O 0.47 -1.89 2.40; Zn 0.74 -0.41 -3.07; O 0.36 0.93 3.07; Zn -2.02 1.62 -2.16; Zn 3.22 -0.92 -0.64", "imaginary_wavenumber_cm⁻¹": 167}, "end": {"hydrogen_is": "H on metal", "hydrogen": [{"nearest_O_Å": 2.524, "its_metals": "Zn at 1.66 Å (3 O), Zn at 1.86 Å (4 O)", "Bader_charge_e": -0.45}]}, "end_over_the_start_eV": {"r²SCAN": 0.19, "HSE06": 0.21, "DD-PBE0": 0.23, "HISS": 0.33, "HSE06, relaxed": 0.19}, "barrier_eV": {"r²SCAN": 0.69, "HSE06": 0.7, "DD-PBE0": 0.71, "HISS": 0.83, "HSE06, relaxed": 0.7}, "barrier's_range_across_methods": {"eV": 0.14, "percent_of_their_mean": 19}, "zero-point_change_eV": -0.08, "rates": {"100 °C": {"prefactor_THz": 83.0, "log10_of_the_rate_per_second": {"r²SCAN": 4.6, "HSE06": 4.5, "DD-PBE0": 4.3, "HISS": 2.7, "HSE06, relaxed": 4.5}, "range_in_decades": 1.9, "H's_rate_over_D's": 1.5}, "250 °C": {"prefactor_THz": 55.0, "log10_of_the_rate_per_second": {"r²SCAN": 7.1, "HSE06": 7.0, "DD-PBE0": 6.9, "HISS": 5.8, "HSE06, relaxed": 7.0}, "range_in_decades": 1.4, "H's_rate_over_D's": 1.3}, "400 °C": {"prefactor_THz": 46.0, "log10_of_the_rate_per_second": {"r²SCAN": 8.5, "HSE06": 8.5, "DD-PBE0": 8.3, "HISS": 7.5, "HSE06, relaxed": 8.4}, "range_in_decades": 1.1, "H's_rate_over_D's": 1.3}}}, {"hop": "from H on metal to a hydroxyl", "saddles_on_the_way": 1, "H_moves_Å": [1.59], "film's_change": {"furthest_move": "O by 0.19 Å"}, "saddle": {"its_unstable_mode_moves_most": "H", "hydrogen": [{"nearest_O_Å": 1.415, "next_O_Å": 2.94, "between_those_O_Å": 3.02, "nearest_O's_metals": "Zn at 1.93 Å (4 O), Zn at 1.97 Å (4 O), Zn at 2.00 Å (4 O)", "its_metals": "Zn at 1.98 Å (3 O), Zn at 1.99 Å (3 O)", "Bader_charge_e": 0.03}], "atoms_within_3.5_Å_of_the_moving_H_xyz": "H 0.00 0.00 0.00; O -0.59 -0.19 -1.27; Zn 1.90 -0.51 0.24; Zn 0.30 0.34 1.93; Zn -0.88 1.54 -2.08; Zn 0.79 -0.98 -2.49; Zn -2.40 -0.97 -1.30; O 1.82 -2.02 -1.14; O -2.22 -2.08 0.27; O -0.56 -1.39 2.76; Ga -2.20 -1.30 1.87; Zn -2.23 1.99 1.05; O 3.06 0.89 -0.40; O -0.68 2.13 2.35; O -2.04 2.49 -0.76; O 2.33 -1.68 1.70; Zn 2.17 2.02 -1.70", "imaginary_wavenumber_cm⁻¹": 1345}, "end": {"hydrogen_is": "a hydroxyl", "hydrogen": [{"nearest_O_Å": 0.985, "next_O_Å": 2.6, "between_those_O_Å": 2.84, "nearest_O's_metals": "Zn at 1.97 Å (4 O), Zn at 2.03 Å (4 O), Zn at 2.07 Å (4 O)", "Bader_charge_e": 0.53}], "trapped_electrons": {"of_the_highest_filled_level": "Zn with 3 O has 18% (and gains 0.55 e), Zn with 3 O has 11% (and gains 0.31 e)", "closest_of_those_metals": "Zn–Zn at 2.49 Å, against 3.14 in the perfect film"}}, "end_over_the_start_eV": {"r²SCAN": 0.06, "HSE06": 0.13, "DD-PBE0": 0.22, "HISS": 0.41, "HSE06, relaxed": 0.11}, "barrier_eV": {"r²SCAN": 0.7, "HSE06": 0.78, "DD-PBE0": 0.85, "HISS": 1.05, "HSE06, relaxed": 0.78}, "barrier's_range_across_methods": {"eV": 0.35, "percent_of_their_mean": 42}, "zero-point_change_eV": -0.11, "rates": {"100 °C": {"prefactor_THz": 1300.0, "log10_of_the_rate_per_second": {"HSE06": 4.5, "DD-PBE0": 3.6, "HISS": 0.9, "HSE06, relaxed": 4.5}, "range_in_decades": 3.6, "H's_rate_over_D's": 5.3}, "250 °C": {"prefactor_THz": 280.0, "log10_of_the_rate_per_second": {"HSE06": 6.9, "DD-PBE0": 6.2, "HISS": 4.3, "HSE06, relaxed": 6.9}, "range_in_decades": 2.6, "H's_rate_over_D's": 2.5}, "400 °C": {"prefactor_THz": 160.0, "log10_of_the_rate_per_second": {"HSE06": 8.3, "DD-PBE0": 7.8, "HISS": 6.3, "HSE06, relaxed": 8.3}, "range_in_decades": 2.0, "H's_rate_over_D's": 2.0}}, "notes": ["At the saddle, in r²SCAN, the highest filled level lies over the conduction edge or within 0.3 eV of it, so in a larger cell the band may take its electrons.", "At the end, in r²SCAN, HSE06 and relaxed HSE06, the highest filled level lies over the conduction edge or within 0.3 eV of it, so in a larger cell the band may take its electrons."]}]}], "note_on_the_runs": "A run of rough relaxations has up to four, with the time of all and the steps of the longest.", "run_times": ["rough r²SCAN relaxations of a search, in our DFT code, 16 runs (151 atoms): 127 to 2,060 s each on 4 vCPUs (AMD EPYC, Intel Xeon).", "rough r²SCAN bands, with their saddles and descents, in our DFT code, 85 runs (151 atoms): 142 to 6,839 s each on 4 vCPUs (AMD EPYC, Intel Xeon).", "r²SCAN saddle search and single point, in our DFT code, 6 runs (151 atoms): 140 to 756 s each on 8 vCPUs (AMD EPYC, Intel Xeon).", "single points in HSE06, DD-PBE0, HISS, with the search for lower states, in our DFT code, 10 runs (151 atoms): 36 to 121 s each on one H100.", "HSE06 saddle search and single point, in our DFT code, 5 runs (151 atoms): 23 to 54 s each on one H100.", "r²SCAN relaxation and single point, in our DFT code, 5 runs (151 atoms): 135 to 468 s each on 8 vCPUs (AMD EPYC, Intel Xeon).", "HSE06 relaxation and single point, in our DFT code, 5 runs (151 atoms): 24 to 31 s each on one H100.", "the whole cell's rough r²SCAN force constants, by finite differences, in our DFT code, 7 runs (151 atoms): 139 to 178 s each on one H100."]}